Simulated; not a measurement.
{"material": "amorphous SiO₂/largely crystalline HfO₂ with an oxide layer of 75% Y and 25% Gd", "family": "dipole layers between amorphous silica and largely crystalline hafnia", "design": {"dopant": "Y", "codopant": "Gd", "share": 25}, "added_cations_1e14_per_cm2": {"Gd": 1.81, "Y": 5.44}, "method": "Learned potentials made this structure. NEP89 quenched the two films, and PET-MAD relaxed them, and then, with every mass set to 25 u, melted the middle of the stack at 5000 K, held it at 3200 K for 4.5 ps, cooled it to 1400 K in 9 ps and then to 100 K, and relaxed it. r²SCAN in VASP at 420 eV (PAW, Γ point, dipole correction) then relaxed it for up to 12 steps, towards 0.12 eV/Å. Atoms tagged 0 stayed where the potentials put them, and those tagged 2 moved as one body. A threshold shift is the vacuum step of a blank, which is the same stack with a layer of HfO₂, less this stack's. The learned potential is poor for open 4f shells, so it melted Y in place of Gd, and only the DFT relaxation tells the two apart. There Gd is trivalent, with its 4f electrons held in the core, so their levels are left out of the gap. Our DFT code has no PAW file of Eu, Gd or Yb with 4f in the core, so VASP calculated these cells. The undoped ones are our DFT code's.", "check_against_measurements": "This method missed its check: for six elements, differences between mean shifts were 0.32 V off, where 0.25 was allowed and predicting no change gives 0.44. That supports a large change's direction, and not its size. The other quantities are unchecked. Measured with Gd alone, in other stacks: about −0.35 V from a cap of unknown dose, though +0.11 V without the gate's silicon overlayer (Caraveo-Frescas et al., Applied Physics Letters, 2012). Measured with Y alone, in other stacks: −0.14 V for 0.1 nm of its oxide, and −0.22 V for 0.7 nm (Zheng et al., IEEE Transactions on Electron Devices, 2022).", "limits": "There is no silicon channel, gate metal or fixed charge, and the layer was put at the interface by hand. The potentials have no explicit long-range electrostatics. PET-MAD's energies favour large dipoles more than r²SCAN's do, so it probably exaggerates differences between layers. The slab's free faces can set its gap. The melt's height is fixed by an assumed volume for each oxide, which the added thickness mostly repeats.", "note": "This is one small glass. Its step scatters from glass to glass by 0.6 to 1.2 V, depending on the layer, so only the mean of many is a prediction. A state's shares are of its weight inside VASP's PAW spheres, and another division would give other shares.", "zero_of_the_shifts": "The blank only adds HfO₂ to HfO₂, which should shift nothing, yet its vacuum step lies 0.26 ± 0.05 V from that of the stack with no layer, for an unknown cause. So the zero of these shifts is unsure by about that much, and those from the blank were mostly more negative than the measured ones.", "threshold_shift_of_all_cells_V": {"mean": -0.417, "standard_error": 0.066, "cells": 128, "mean_from_the_stack_with_no_layer": -0.152}, "r2SCAN": {"vacuum_step_hafnia_less_silica_eV": -0.55, "slab_gap_eV": 4.124, "highest_filled_state_shares": {"O": 0.94, "Si": 0.0, "Hf": 0.06, "Y": 0.0, "Gd": 0.0}, "lowest_empty_state_shares": {"O": 0.2, "Si": 0.01, "Hf": 0.62, "Y": 0.15, "Gd": 0.02}, "threshold_shift_V": -1.021, "largest_force_left_eV_per_angstrom": 0.106, "dopants": {"Gd": {"effective_coordination_number": 5.0, "oxygen_bond_angstrom": 2.265, "share_of_its_oxygens_on_Si": 0.27, "share_of_its_oxygens_on_Hf": 0.73}, "Y": {"effective_coordination_number": 5.05, "oxygen_bond_angstrom": 2.252, "share_of_its_oxygens_on_Si": 0.4, "share_of_its_oxygens_on_Hf": 0.72}}, "Si_O_Si_bridges": 40, "oxygens_on_one_Si": 16, "O_O_bonds": 0}, "structure_from_the_learned_potentials": {"cell_angstrom": [10.5, 10.5, 29.0], "elements": "O Si Si O O Si Si O O Si O O O O O O Si Si O O O O O Si O O O O O Si O O Si Si Si O O O O O Si O Si O O Si O Si O O O O O O Si Si Si O Si O Si O O O O O Si Si Si O O O O O O O Hf O O Hf Hf O Hf O Hf O O Hf O O O Hf O O Hf O Hf O O Hf O O O O Hf O O O Hf Hf O O O Hf O Hf O Hf O O O Hf O Hf O Hf O O O Hf O O Hf O O Hf O Hf O O O Hf O O O O O O Y O O Y Y Gd O Y O Y O Y O O Gd O", "tags": "01110110100100100000110011110000010110001101001101000110001101001101100012212112121121211212222111121122221221122221211121122112121112212211212211111111111111111111", "positions_angstrom": [[3.617, 1.126, 7.231], [1.536, 1.375, 10.659], [7.846, 2.827, 10.507], [8.201, 1.31, 10.016], [2.63, 7.328, 5.404], [6.919, 6.431, 11.793], [2.57, 8.987, 11.085], [6.095, 4.151, 5.641], [9.502, 3.174, 15.849], [1.507, 3.139, 6.027], [9.418, 0.23, 5.858], [1.874, 8.215, 9.842], [2.141, 4.634, 5.788], [0.182, 6.115, 5.85], [6.172, 3.025, 10.081], [10.441, 2.784, 5.694], [6.279, 2.517, 5.831], [1.749, 6.162, 6.18], [7.219, 9.412, 6.71], [8.988, 1.961, 7.781], [5.272, 2.576, 13.476], [8.643, 4.025, 9.728], [2.459, 2.173, 5.13], [8.832, 9.543, 6.81], [6.392, 5.009, 12.396], [4.166, 8.904, 10.656], [8.167, 6.375, 10.778], [1.346, 9.676, 14.573], [9.32, 8.074, 6.414], [2.61, 7.685, 8.5], [4.846, 8.746, 6.171], [6.202, 2.205, 7.43], [6.778, 5.261, 6.632], [8.379, 2.129, 16.451], [9.443, 6.507, 6.786], [0.31, 1.115, 9.642], [8.11, 2.831, 12.057], [1.699, 2.822, 7.622], [9.465, 6.393, 8.417], [7.808, 2.2, 5.38], [2.624, 0.004, 15.232], [5.584, 6.818, 10.922], [3.26, 8.761, 5.947], [10.125, 8.259, 13.139], [5.09, 1.649, 5.115], [9.194, 1.832, 6.156], [2.871, 1.774, 9.77], [1.122, 8.326, 13.635], [9.324, 9.931, 8.309], [0.158, 5.438, 10.638], [3.969, 6.852, 8.813], [2.619, 8.9, 7.425], [6.53, 4.688, 8.131], [8.85, 0.586, 16.43], [0.071, 4.313, 16.343], [3.077, 2.262, 8.258], [6.088, 8.315, 7.077], [6.265, 6.781, 6.587], [9.275, 5.561, 9.854], [1.993, 10.458, 11.313], [3.602, 1.123, 5.6], [0.825, 3.89, 17.742], [8.343, 5.433, 6.287], [1.749, 6.509, 7.788], [7.144, 2.317, 15.421], [7.928, 2.678, 17.882], [5.746, 3.326, 8.508], [9.36, 0.921, 8.966], [4.964, 7.745, 9.787], [5.972, 8.356, 8.71], [3.092, 10.142, 5.097], [4.138, 3.494, 8.358], [4.345, 1.598, 16.656], [0.308, 7.936, 21.879], [0.356, 9.687, 23.834], [1.641, 6.026, 20.015], [1.722, 9.685, 22.359], [3.686, 3.376, 18.676], [6.827, 9.587, 20.319], [6.971, 2.678, 22.378], [9.505, 7.182, 17.914], [5.56, 0.933, 21.889], [5.553, 5.8, 16.312], [4.059, 4.27, 15.91], [9.563, 4.43, 23.47], [3.11, 6.45, 17.035], [8.415, 9.683, 23.899], [0.509, 4.331, 19.779], [1.384, 4.202, 15.394], [8.082, 4.428, 22.091], [7.143, 5.452, 15.318], [6.971, 6.18, 22.377], [3.158, 9.683, 23.894], [8.417, 6.183, 23.899], [1.722, 2.684, 22.357], [6.342, 0.11, 17.912], [0.802, 0.926, 19.795], [4.531, 6.556, 14.578], [9.73, 0.12, 18.895], [6.974, 9.68, 22.373], [9.402, 3.02, 19.915], [1.814, 1.257, 18.063], [5.601, 2.679, 23.85], [5.555, 4.428, 21.891], [1.721, 6.185, 22.359], [2.837, 7.936, 22.075], [9.168, 8.44, 16.277], [8.085, 7.93, 22.086], [9.561, 7.932, 23.469], [7.882, 4.229, 19.284], [4.327, 8.615, 18.878], [5.557, 7.924, 21.891], [8.416, 2.678, 23.903], [9.563, 0.932, 23.468], [5.602, 6.177, 23.85], [5.408, 1.337, 15.003], [0.305, 4.434, 21.878], [4.926, 4.448, 19.747], [7.115, 7.478, 13.028], [6.861, 5.963, 20.264], [0.358, 2.685, 23.835], [2.8, 5.675, 14.926], [1.608, 2.741, 20.302], [4.304, 4.433, 23.472], [5.6, 9.681, 23.84], [2.7, 7.283, 18.731], [9.416, 5.572, 19.133], [2.839, 0.933, 22.073], [7.629, 7.926, 18.358], [4.304, 7.932, 23.472], [0.74, 8.079, 18.113], [2.749, 9.728, 16.675], [2.757, 2.925, 16.879], [2.835, 4.437, 22.075], [0.357, 6.183, 23.836], [6.008, 7.834, 19.76], [0.31, 0.938, 21.877], [4.305, 0.932, 23.47], [2.054, 1.5, 15.442], [9.856, 5.774, 16.443], [8.088, 0.931, 22.083], [7.31, 9.385, 16.719], [3.158, 2.684, 23.886], [3.158, 6.186, 23.891], [6.054, 7.872, 16.18], [3.989, 10.348, 14.351], [9.472, 5.038, 13.587], [1.336, 7.011, 14.575], [7.663, 3.833, 13.853], [6.605, 2.928, 20.192], [4.298, 6.305, 19.713], [3.869, 0.176, 18.371], [0.355, 10.047, 16.94], [7.722, 0.943, 19.484], [1.988, 9.917, 20.109], [5.38, 8.453, 14.132], [1.313, 2.507, 11.738], [8.991, 6.931, 14.425], [2.359, 8.258, 12.525], [4.562, 3.89, 12.058], [2.854, 4.865, 13.012], [6.551, 10.15, 14.958], [0.699, 4.448, 12.403], [6.131, 4.847, 18.095]]}, "structure_after_r2SCAN": {"cell_angstrom": [10.5, 10.5, 29.0], "elements": "O Si Si O O Si Si O O Si O O O O O O Si Si O O O O O Si O O O O O Si O O Si Si Si O O O O O Si O Si O O Si O Si O O O O O O Si Si Si O Si O Si O O O O O Si Si Si O O O O O O O Hf O O Hf Hf O Hf O Hf O O Hf O O O Hf O O Hf O Hf O O Hf O O O O Hf O O O Hf Hf O O O Hf O Hf O Hf O O O Hf O Hf O Hf O O O Hf O O Hf O O Hf O Hf O O O Hf O O O O O O Y O O Y Y Gd O Y O Y O Y O O Gd O", "tags": "01110110100100100000110011110000010110001101001101000110001101001101100012212112121121211212222111121122221221122221211121122112121112212211212211111111111111111111", "positions_angstrom": [[3.617, 1.126, 7.231], [1.554, 1.326, 10.672], [7.885, 2.797, 10.456], [8.157, 1.26, 9.97], [2.63, 7.328, 5.404], [6.98, 6.314, 11.76], [2.607, 8.945, 11.084], [6.095, 4.151, 5.641], [9.773, 2.947, 15.768], [1.507, 3.139, 6.027], [9.418, 0.23, 5.858], [1.878, 8.205, 9.841], [2.141, 4.634, 5.788], [0.182, 6.115, 5.85], [6.201, 3.008, 10.068], [10.441, 2.784, 5.694], [6.279, 2.517, 5.831], [1.749, 6.162, 6.18], [7.219, 9.412, 6.71], [8.988, 1.961, 7.781], [5.488, 2.409, 13.496], [8.679, 3.967, 9.639], [2.459, 2.173, 5.13], [8.832, 9.543, 6.81], [6.471, 4.884, 12.347], [4.196, 8.867, 10.65], [8.228, 6.267, 10.756], [1.524, 9.555, 14.552], [9.32, 8.074, 6.414], [2.61, 7.685, 8.5], [4.846, 8.746, 6.171], [6.202, 2.205, 7.43], [6.778, 5.261, 6.632], [8.642, 1.928, 16.385], [9.443, 6.507, 6.786], [0.294, 1.095, 9.683], [8.229, 2.781, 11.983], [1.699, 2.822, 7.622], [9.465, 6.393, 8.417], [7.808, 2.2, 5.38], [2.85, -0.144, 15.166], [5.665, 6.781, 10.898], [3.26, 8.761, 5.947], [10.26, 8.068, 13.2], [5.09, 1.649, 5.115], [9.194, 1.832, 6.156], [2.865, 1.738, 9.752], [1.265, 8.181, 13.661], [9.324, 9.931, 8.309], [0.233, 5.346, 10.557], [3.969, 6.852, 8.813], [2.619, 8.9, 7.425], [6.53, 4.688, 8.131], [9.085, 0.375, 16.439], [0.306, 4.115, 16.272], [3.077, 2.262, 8.258], [6.088, 8.315, 7.077], [6.265, 6.781, 6.587], [9.331, 5.49, 9.815], [2.034, 10.416, 11.32], [3.602, 1.123, 5.6], [1.097, 3.702, 17.661], [8.343, 5.433, 6.287], [1.749, 6.509, 7.788], [7.407, 2.083, 15.346], [8.196, 2.522, 17.8], [5.746, 3.326, 8.508], [9.363, 0.91, 8.967], [4.993, 7.71, 9.794], [5.972, 8.356, 8.71], [3.092, 10.142, 5.097], [4.138, 3.494, 8.358], [4.629, 1.421, 16.63], [0.604, 7.726, 21.784], [0.652, 9.477, 23.739], [1.94, 5.809, 19.959], [2.018, 9.476, 22.264], [3.968, 3.211, 18.618], [7.121, 9.361, 20.239], [7.267, 2.469, 22.283], [9.764, 6.963, 17.87], [5.856, 0.724, 21.794], [5.739, 5.619, 16.306], [4.273, 4.105, 15.878], [9.859, 4.22, 23.375], [3.393, 6.276, 17.007], [8.711, 9.473, 23.804], [0.794, 4.13, 19.703], [1.586, 4.069, 15.287], [8.378, 4.219, 21.996], [7.302, 5.26, 15.278], [7.267, 5.97, 22.282], [3.454, 9.474, 23.799], [8.713, 5.973, 23.804], [2.018, 2.475, 22.262], [6.593, -0.098, 17.85], [1.124, 0.728, 19.717], [4.741, 6.382, 14.565], [10.056, -0.096, 18.851], [7.27, 9.471, 22.278], [9.689, 2.831, 19.824], [2.106, 1.077, 17.99], [5.897, 2.469, 23.755], [5.852, 4.218, 21.796], [2.017, 5.976, 22.264], [3.133, 7.726, 21.98], [9.423, 8.243, 16.254], [8.382, 7.721, 21.991], [9.857, 7.722, 23.374], [8.169, 4.04, 19.22], [4.614, 8.401, 18.798], [5.853, 7.714, 21.796], [8.712, 2.469, 23.808], [9.859, 0.722, 23.373], [5.898, 5.967, 23.755], [5.658, 1.135, 14.985], [0.602, 4.224, 21.783], [5.218, 4.255, 19.687], [7.232, 7.328, 13.007], [7.151, 5.759, 20.184], [0.654, 2.475, 23.74], [3.017, 5.514, 14.907], [1.889, 2.543, 20.222], [4.6, 4.223, 23.377], [5.896, 9.471, 23.745], [2.987, 7.088, 18.71], [9.71, 5.376, 19.087], [3.136, 0.723, 21.978], [7.897, 7.715, 18.297], [4.6, 7.722, 23.377], [1.013, 7.831, 18.054], [2.998, 9.56, 16.594], [3.027, 2.733, 16.845], [3.131, 4.228, 21.98], [0.653, 5.973, 23.741], [6.285, 7.626, 19.692], [0.606, 0.729, 21.782], [4.602, 0.722, 23.375], [2.372, 1.382, 15.362], [10.048, 5.554, 16.406], [8.384, 0.721, 21.988], [7.563, 9.177, 16.68], [3.455, 2.474, 23.791], [3.455, 5.976, 23.796], [6.309, 7.664, 16.148], [4.214, 10.188, 14.285], [9.571, 4.918, 13.564], [1.603, 6.888, 14.583], [7.786, 3.675, 13.82], [6.905, 2.743, 20.119], [4.59, 6.105, 19.652], [4.15, -0.039, 18.317], [0.613, 9.794, 16.916], [8.027, 0.746, 19.419], [2.311, 9.709, 20.0], [5.557, 8.286, 14.134], [1.356, 2.446, 11.763], [9.042, 6.767, 14.434], [2.429, 8.161, 12.486], [4.69, 3.689, 12.082], [3.053, 4.751, 12.986], [6.775, 9.943, 14.944], [0.841, 4.438, 12.388], [6.4, 4.663, 18.033]]}, "run_times": ["melt and quench of 2 cells with the learned potential PET-MAD, 64 runs (164 atoms): 2,762 to 4,802 s each on 4 vCPUs (AMD EPYC, Intel Xeon).", "r²SCAN relaxation in VASP, 128 runs (164 atoms): 996 to 7,577 s each on 16 vCPUs (AMD EPYC, Intel Xeon).", "HSE06 single point in VASP, 4 runs (164 atoms): 1,537 to 2,194 s each on 16 vCPUs (AMD EPYC, Intel Xeon)."]}